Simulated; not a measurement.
{"formula": "Sr4CaSi3", "space_group": "I4/mcm", "property": "plasma frequency and Fermi velocity", "method": {"name": "r²SCAN", "program": "The DFT code and BoltzTraP2 26.3.1", "known_error": "In our tests on 28 metals, its plasma frequencies missed the measured ones by 13% in the median and were mostly too high, most of all in the magnets Fe and FeSn, at 1.7 and 2.6 times the measured."}, "notes": ["BoltzTraP2 interpolated the bands from 728 irreducible k-points. The sums over the Fermi surface are at 300 K, without spin–orbit coupling. The plasma frequency is Drude's, unscreened. All electrons are taken to have one mean free path λ, which isn't calculated. Correlations that make electrons heavier are left out."], "caution": "Some of these results are doubtful; see the notes after them.", "values": {"plasma_frequency_eV": 0.48, "rms_fermi_velocity_1e5_m_per_s": 1.82, "resistivity_times_mean_free_path_1e-16_ohm_m2": 532, "lowest_plasma_frequency_eV": 0.43, "highest_plasma_frequency_eV": 0.5, "resistivity_times_mean_free_path_along_best_axis_1e-16_ohm_m2": 475, "resistivity_times_mean_free_path_along_worst_axis_1e-16_ohm_m2": 702}, "structure": {"cell": {"a": 7.945, "c": 15.907}, "sites": [["Sr", "16l", 0.1821, 0.6821, 0.1384], ["Ca", "4c", 0, 0, 0], ["Si", "4a", 0, 0, 0.25], ["Si", "8h", 0.3899, 0.8899, 0]], "relaxed_in": "r²SCAN", "starting_structure": "a calculated one from the Materials Project"}, "ground_state": {"method": "r²SCAN", "program": "dft", "energy_above_hull_meV_per_atom": 10, "magnetic_order": "none"}, "notes_on_the_results": {"notes": ["The plasma frequency is 0.50 eV in the ab plane and 0.43 along c, with a root mean square of 0.48. On their own k-mesh, these sums have 0.083 states per eV and atom at the Fermi level.", "The resistivity times λ is 475 × 10⁻¹⁶ Ω m² in the ab plane and 702 along c, with a harmonic mean of 532.", "In this method it has few carriers, whose number rests on a slight overlap of the bands, so these figures are only rough.", "The remaining notes are on the crystal's structure and ground state.", "The ground state's bands, in r²SCAN, touch or overlap only slightly, and that functional can close a real gap."]}, "run_times": {"this_property": ["r²SCAN single point with band energies, 2 runs (16 atoms, 5×5×5 k-mesh): 25 s (bands at 20 k-points) and 27 s (bands at 50 k-points) on 4 vCPUs (Intel Xeon).", "r²SCAN single point with band energies, 5 runs (16 atoms, 5×5×5 k-mesh): from 15 s (bands at 301 k-points) to 46 s (bands at 728 k-points) on 16 vCPUs, summing to 2.0 min.", "r²SCAN single point with band energies, 2 runs (16 atoms, 5×5×5 k-mesh, bands at 320 k-points): 3 s each on one H100 GPU.", "BoltzTraP2, band interpolation and Boltzmann transport, 5 runs (16 atoms, 6 bands): from 2 s (114 irreducible k-points) to 6 s (728 irreducible k-points) on 4 vCPUs (Intel Xeon), summing to 20 s.", "Together these used 38 vCPU-minutes and 7 s of an H100."]}}